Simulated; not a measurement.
{"formula": "Ag2BiTe3", "space_group": "Cmcm", "property": "optical response and colour of a metal", "method": {"name": "r²SCAN+rVV10", "program": "dft", "known_error": "In our tests on 21 metals, its reflectance near 633 nm missed the measured one by 4 percentage points in the median, but by 19 to 28 in copper, TiN and AuAl₂, and in an earlier test by 38 in VN."}, "notes": ["The spectrum is that of independent particles, without local fields or spin–orbit coupling. The free electrons' damping isn't calculated, but taken as 0.1 eV. The transitions between bands are smeared by 0.1 eV, and their lifetimes, which would smooth peaks and dips, are left out.", "A reflectance is a flat surface's at normal incidence, and the colour is that of its mirror reflection in daylight. They and ε are means over polarisations. The film is free-standing and has that mean ε, and the sunlight is AM1.5G. The sphere is far smaller than the wavelength, and a value for a range is a mean over photon energy.", "r²SCAN+rVV10 puts the filled d bands of Ag too high, so any transitions from them begin too low, in a true metal by some tenths of an eV.", "The lowest plasmon is taken as the first energy at which ε₁ rises through zero with an ε₂ under 2, or under 5 if that zero is sharp. The strongest peak of energy loss can lie far higher. Over 8 eV ε₁ often grazes zero, so the plasmon can be many eV wide, and another zero could have counted. Its energy hasn't been tested against measurement."], "caution": "The crystal's structure or ground state is in some doubt; see the notes after the results.", "structure": {"cell": {"a": 6.02, "b": 18.041, "c": 6.087}, "sites": [["Ag", "4c", 0, 0.0782, 0.25], ["Ag", "4c", 0, 0.7533, 0.25], ["Bi", "4c", 0, 0.4102, 0.25], ["Te", "4c", 0, 0.243, 0.25], ["Te", "4c", 0, 0.5904, 0.25], ["Te", "4c", 0, 0.9164, 0.25]], "relaxed_in": "r²SCAN+rVV10", "starting_structure": "a calculated one from the Alexandria database"}, "values": {"unscreened_plasma_energy_of_free_electrons_eV": 3.93, "least_unscreened_plasma_energy_over_polarisations_eV": 3.52, "polarisation_of_plasmon_and_onset": "along c", "lowest_plasmon_eV": 14.71, "interband_onset_eV": null, "reflectance_percent": {"450 nm": 58, "550 nm": 57, "633 nm": 58, "650 nm": 58}, "permittivity_at_633_nm": {"ε1": -0.37, "ε2": 17}, "interband_ε2": {"0.5 eV": 67, "0.75 eV": 44, "1 eV": 38, "1.25 eV": 23, "1.5 eV": 18, "2 eV": 17, "3 eV": 12, "5 eV": 5.0}, "plasmonic_quality_−ε1/ε2_at_633_nm": 0.02, "colour_CIELAB": {"L*": 80, "a*": 2, "b*": 0, "C*": 2}, "sunlight_absorbed_by_an_opaque_piece_percent": 37, "daylight_through_a_10_nm_film_percent": 26, "width_of_hyperbolic_range_eV": 0.0, "absorption_of_a_small_sphere_in_water_um2_per_um3": {"400 to 700 nm": 18, "700 to 1350 nm": 5.8}, "mean_interband_ε2_from_800_to_2500_nm": 36}, "ground_state": {"method": "r²SCAN+rVV10", "program": "dft", "energy_above_hull_meV_per_atom": 81, "magnetic_order": "none"}, "notes_on_the_results": {"notes": ["The free electrons' plasma energy is 3.93 eV (4.0 along a, 3.5 along b and 4.2 along c). The plasmon is given for light polarised along c, where the crystal conducts best. That polarisation's ε₁ first rises through zero at 6.40 eV, but with an ε₂ of 3.8 that is too damped to count as a plasmon. With such a loss a zero counts only if its width is under a fifth of its energy, and this one's width is 4.00 eV. The lowest zero that is sharp, or has little loss, is the plasmon at 14.71 eV.", "For light polarised along c, the ε₂ of the transitions between bands is already over 1 at 0.3 eV, the lowest energy that is looked at, so no onset is given. A clear window, in which it stays under 1 just above the plasmon, is looked for only where the plasmon lies under 5 eV.", "At 633 nm, by axis, ε is −8.9 + 14i along a, 16 + 21i along b and −7.8 + 16i along c. Depending on the polarisation, it reflects 64% along a, 50% along b and 61% along c, a contrast of 14 points.", "The absorption of a small sphere of it in water has no strong, clear peak between 0.5 and 5 eV, but rises to 106 μm² per μm³ by 5 eV. The sphere's plasmon needs ε₁ near −3.5 and a small ε₂.", "From 1.40 eV to 2.57 eV, ε₁ is negative for one polarisation and positive for another, and that is the widest of several such stretches. But to count as hyperbolic it has to be larger in size than ε₂ in both, and no such range is 0.05 eV wide. Within that stretch it comes nearest at 1.72 eV, where ε is −15 + 17i along a, 13 + 12i along b and −12 + 19i along c.", "The remaining notes are on the crystal's structure and ground state.", "The crystal's relaxation began in space group Cc with 12 atoms in the primitive cell, and ended within 0.03 Å of the higher symmetry of space group Cmcm.", "Started from a learned potential's guess instead, DFT relaxes the crystal into another form, with space group C2/c and 27.29 Å³ per atom, which is 32 meV per atom lower, and which the energy above the hull doesn't count."]}, "run_times": {"this_property": ["r²SCAN+rVV10 single point with independent-particle optics (12 atoms, 192 k-points, 96-point k-mesh for the optics, 193 bands, k·p interpolation between the k-points): 2.3 min on 16 vCPUs (Intel Xeon)."]}}